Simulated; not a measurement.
{"formula": "Gd", "space_group": "P6_3/mmc", "property": "relaxed structure and ground state", "method": {"name": "RPBE", "program": "dft", "in_general": "The crystal is relaxed with density functional theory in a plane-wave PAW code, using RPBE, a GGA functional, with spin. DFT starts from a learned potential's guess (PET-MAD or PET-OMat) where that lies near the starting structure, and from the starting structure too where the guess goes far. A few collinear magnetic orders are tried wherever a moment survives, and the relaxation keeps the starting symmetry unless such an order lowers it. All this is at 0 K, for perfectly ordered crystals, without zero-point energy, spin–orbit coupling, a Hubbard U or long-range dispersion forces."}, "caution": "Some of these results are doubtful; see the notes after them.", "values": {"volume_Å3_per_atom": 35.38, "density_g_per_cm3": 7.38, "formation_energy_eV_per_atom": 0.0, "band_gap_eV": 0.0, "magnetic_order": "ferromagnetic", "net_spin_moment_μB_per_formula_unit": 7.72, "largest_atomic_spin_moment_μB": 7.41}, "structure": {"cell": {"a": 3.707, "c": 5.946}, "sites": [["Gd", "2c", "1/3", "2/3", 0.25]], "relaxed_in": "RPBE", "starting_structure": "a measured one from the Crystallography Open Database", "before_relaxation": {"space_group": "P6_3/mmc", "cell": {"a": 3.636, "c": 5.783}, "sites": [["Gd", "2c", "1/3", "2/3", 0.25]]}}, "measured": ["Measured at an unlisted temperature: a = 3.636 Å and c = 5.783 Å (Spedding et al., Acta Crystallographica, 1956; COD 9010991). The relaxed volume is 6.9% larger."], "notes_on_the_results": {"notes": ["Relaxed Gd: space group P6_3/mmc, 2 atoms in the primitive cell, 35.38 Å³ per atom, 7.38 g/cm³", "Neighbours: Gd has 12 Gd (6 at 3.66 and 6 at 3.71 Å) [anticuboctahedron].", "Formation energy: 0.000 eV per atom, from ferromagnetic hcp Gd (space group P6_3/mmc).", "Magnetism: undecided, since the lowest states are too close to rank with confidence. One has opposed spins and no net moment, and the results here are for another, which is ferromagnetic, with a net moment of 7.72 μB per formula unit (μ₀M = 2.542 T). The moments within atomic spheres, whose radii are about 0.4 of each atom's shortest bond and so grow with it, are Gd 7.41 μB.", "This is the lowest state found from eight collinear starts. On the structure relaxed from parallel spins, rougher runs with fewer k-points give the states these energies in meV per Gd, by the share of Gd–Gd pairs that are opposed: parallel, 0; half at 3.66 Å, none at 3.71 Å and none at 6.42 Å, +5.1; all at 3.66 Å, none at 3.71 Å and none at 6.42 Å, +8.0; half at 3.66 Å, 2/3 at 3.71 Å and 1/3 at 6.42 Å, +13.7. With each relaxed and with the full k-points, the best other state lies 3.1 meV per Gd higher. The list leaves out further states, from +17.5 up.", "Band gap (RPBE): none, so it is a metal. The density of states at the Fermi level, averaged over about 0.1 eV, is 1.65 per eV per atom. Its spin polarisation is 45%, in favour of the minority spin."]}, "run_times": {"this_calculation": ["RPBE single point, 9 runs (spin-polarised): from 4 s (2 atoms, 196 k-points) to 68 s (8 atoms, 252 k-points, light settings) on 4 vCPUs, summing to 4.0 min.", "RPBE single point (8 atoms, 288 k-points, spin-polarised, light settings): 14 s on 16 vCPUs (AMD EPYC).", "RPBE relaxation, 4 runs (spin-polarised): from 33 s (4 atoms, 400 k-points, 5 steps) to 71 s (2 atoms, 3,564 k-points, 3 steps) on 4 vCPUs, summing to 3.2 min.", "RPBE relaxation, 4 runs (spin-polarised): from 10 s (2 atoms, 4,800 k-points, 2 steps) to 2.5 min (8 atoms, 1,200 k-points, 3 steps) on 16 vCPUs, summing to 4.9 min.", "RPBE single point with band energies (2 atoms, 4,800 k-points, bands at 232 k-points, spin-polarised): 28 s on 4 vCPUs (AMD EPYC).", "Together these used 1.9 vCPU-hours."]}}